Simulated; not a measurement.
{"subject": "A step of wet etching: the In–O bond of In(OH)₂(H₂O)–OGa(OH)₂(H₂O), attacked in water by H₂O₂, keeping its O–O bond, with 3 further water molecules", "context": "The cluster is a free molecule that stands for one site of an oxide of In, Ga, Zn or Sn, such as IGZO or ITO, with no lattice to hold it. A metal starts with at most four neighbours here, fewer than it has in many solids, and so may react far more easily than its film. Its levels include its uptake of water, which is taken to be fast, so they aren't like for like with a nonmetal's. It can take up only the case's own few waters, which it shares with any second metal, so it may still have too few. The etchant is met in peroxide baths. Clusters and etchants are crossed systematically, so this needn't be a workable etch, and one step's rate isn't a film's etch rate.", "cluster_smiles": "[OH][Ga]([OH])(<-[OH2])[O:2][In:1]([OH])([OH])<-[OH2]", "etchant_smiles": "[OH:3]O", "numbered_atoms": "1 is the centre, 2 leaves it, and 3 or an atom like it attacks. Protons on N, O, S and halogens are free to move, so the names are of the starting forms.", "total_charge": 0, "method": {"search": "A learned potential (OrbMol-v2), with a correction for the solvent that we fitted to DFT, searched at random for the complexes, intermediates and saddles, with protons passing directly or by way of the other molecules. It kept only paths on which the named etchant breaks the named bond, though a water may bind the centre too, and which leave the cluster's other bonds whole. So an attack by another of the molecules, on another bond or on a capping group may be faster. It also left out structures with a further bridge to a metal, which can be much lower. Most of that search ran on a quicker network that we taught to copy the potential, which then refined the lowest. A second search tried more of the waters on each metal, and other ways of sharing them and their protons, at the minima and saddles of the likelier paths, and a third did so again at those that then seemed to decide the barrier. DFT converged those that seemed clearly lower, and ωB97M-V chose among them. B3LYP-D4 binds each of a metal's ligands about 10 kJ/mol more weakly than ωB97M-V. That, and its liking for H₃O⁺, were then allowed for in choosing those forms, the paths and the side wells. All structures are closed shells, so no path by way of radicals, or of the solid's own electrons and holes, was searched.", "structures_and_vibrations": "B3LYP-D4 in PySCF, in a C-PCM continuum of water with SMD's radii (but at least 2 Å for metals), then converged the lowest candidates, followed each saddle downhill to both its ends by relaxations in short steps, and gave the vibrations, by differences of its forces. Its basis is def2-SVP on H to F, and def2-TZVP on heavier atoms without the main groups' f functions, with diffuse functions on N, chalcogens and halogens. Every structure, vibration and energy here is from DFT or beyond. ", "energies": "Final energies are single points by PySCF, in the def2-TZVPD basis with density fitting, in SMD's continuum of water at 25 °C, with SMD18's radii for Br and I and at least 2 Å for each metal. Elements past Kr have def2's scalar-relativistic core potentials, and there is no other relativity, no spin–orbit coupling and no counterpoise correction. The second continuum is C-PCM, with 1.2 times the van der Waals radii (1.32 Å for H, and at least 2.4 Å for metals) and no surface tensions. The values in a vacuum are on the same structures. There most ions with two or more negative charges don't bind their last electrons, which only the basis holds in. CCSD(T) is a composite estimate of its basis limit in a vacuum, with ωB97M-V's solvation energy added: Hartree–Fock in quadruple zeta, MP2's correlation extrapolated from triple and quadruple zeta (both by PySCF), and Psi4's DLPNO-CCSD(T) less its local MP2 in triple zeta, with its normal cut-offs, but for a tight one on pairs and looser ones on triples. The bases are jun-cc-pV(n+d)Z for H, B to F and Al to Cl, cc-pwCVnZ for the d block, and aug-cc-pwCVnZ less its highest diffuse shell for the heavier p block, with core potentials from Cu on. The d block's outer cores and the heavier p block's d shells are correlated, and other cores are frozen. On 14 small reactions of ours, the local approximation was 0.014 eV (0.6% of their mean size) from canonical CCSD(T) on average, and at most 0.04 eV (3%), and bound every complex a little too weakly.", "charges_and_bond_orders": "Charges, Wiberg's bond orders (both in intrinsic atomic orbitals) and frontier levels are ωB97M-V's in SMD. Atoms are numbered by their lines in that point's own structure, and angles are in degrees.", "free_energies": "A free energy adds to each method's energy the zero-point and thermal terms of a rigid rotor and harmonic oscillator, with Grimme's free-rotor entropy for soft modes, at 1 mol/L. Each state is the lowest arrangement that was found for it, with no symmetry number or entropy of conformers, so values are for one bond. Changes of conformer and of hydrogen bonds, the moves of protons away from an intermediate's centre or within the reactants' and products' complexes, and a metal's uptake of water are all taken to be fast.", "barriers_and_rates": "The barrier is the largest rise in free energy along the path, from the separate reactants, their complex, or any intermediate that is reached before that rise's top. B3LYP-D4, with estimated thermal terms, judges which minima off the path are so reached. But where such a minimum seemed deep enough to raise the barrier, and its way in lay within about 30 kJ/mol of that top, ωB97M-V at 25 °C settles it for all methods. Every method's barrier is along the path that is lowest by ωB97M-V, which needn't be its own lowest. Rates are Eyring's, with no tunnelling or recrossing. The continuum is that of pure water at 25 °C at every temperature, which is a rough stand-in for a hot or concentrated bath, and its own entropy is counted in the energy. Bringing molecules together costs a gas's entropy here, so a barrier from the separate reactants probably grows too fast with temperature, by roughly 15 kJ/mol in 100 K, and these rates give no reliable activation energy."}, "known_errors": "These calculations missed their check against measurements, in every method. On 31 measured rates of molecules in water, ωB97M-V's barriers are 13 kJ/mol (17%) off on average, which is over a hundredfold in rate. It orders 49 of 53 clearly different pairs of molecules' rates rightly, but its differences are about as far off as the measured ones are large. Against 19 etch rates of Si, Ge and their compounds, each taken as one site's barrier, it's 27 kJ/mol (30%) off, and orders only 16 of 21 clear pairs rightly, so it doesn't predict selectivities. Its 22 activation energies are 30 kJ/mol (51%) too low on average. No molecule tested an oxidation, fluoride's attack on Si, or any bond of Si or Ge but Si–O, and nothing tested HfO₂, ZrO₂, a low-k film or any III–V compound but AlN. For metals, ωB97M-V's barriers are 15 kJ/mol (29%) too low on average for eight exchanges on dissolved Al and Ga. Against nine etch rates of metals' oxides they are 44 (54%) too low, and order only 8 of 14 clear pairs rightly. In our own tests, three new searches in place of the one, with an earlier and less thorough way of following them up, moved 102 barriers by 4 kJ/mol (6%) on average, 13 of them by over 10, and by at most 26. Converging and vibrating the structures again in a triple-zeta basis on every atom moved 21 smaller cases' barriers by 1.2 kJ/mol (1.4%) on average, and by at most 4. The forces leave out the grid's response. Adding it, on a finer grid, moved 34 structures' free energies by 0.3 kJ/mol on average (0.4% of a typical barrier), and by at most 3.", "separate_reactants": {"about": "The zero of every level is the cluster alone at 1 mol/L, and the etchant together with its waters at 1 mol/L, each in the continuum. The cluster's form has OH(Ga) and OH(Ga)(In) in place of the named form's O(Ga)(In) and OH₂(Ga), since none was found that is clearly lower by ωB97M-V. Its metal has taken up no more water there, so the other levels include any that it then binds.", "cluster": {"centre": "In6", "centre's_charge": 1.69, "centre's_neighbours": [{"atoms": "In6–O5", "group": "OH(Ga), which leaves", "length_ang": 2.148, "bond_order": 0.37, "charge": -0.87, "hydrogen_bonds_accepted": 0}, {"atoms": "In6–O7", "group": "OH", "length_ang": 2.02, "bond_order": 0.67, "charge": -0.96, "hydrogen_bonds_accepted": 0, "angle_from_the_leaving_atom": 115}, {"atoms": "In6–O8", "group": "OH", "length_ang": 2.031, "bond_order": 0.64, "charge": -1.0, "hydrogen_bonds_accepted": 0, "angle_from_the_leaving_atom": 100}, {"atoms": "In6–O9", "group": "OH₂", "length_ang": 2.21, "bond_order": 0.32, "charge": -0.75, "hydrogen_bonds_accepted": 0, "angle_from_the_leaving_atom": 90}], "highest_filled_eV": -10.788, "lowest_empty_eV": -0.016}, "etchant_with_its_waters": {"molecules": "H₂O₂ + 3 H₂O", "highest_filled_eV": -10.452}}, "mechanism": "binding first: the metal takes a new group, beside its waters or in place of one, and the bond breaks afterwards", "lowest_path_found": [{"point": "the reactants' complex", "molecules": "GaInH₁₂O₉ + H₂O₂ + H₂O", "free_energy_at_25_C_kJ_per_mol": {"ωB97M-V": -46.0, "PBE0-D3(BJ)": -40.2, "r²SCAN-D4": -59.1, "LC-ωPBE-D3(BJ)": -40.5, "ωB97M-V in C-PCM": -66.1}, "energy_without_thermal_terms_by_ωB97M-V_kJ_per_mol": -118.2, "centre": "In6", "centre's_charge": 1.59, "centre's_neighbours": [{"atoms": "In6–O5", "group": "OH(Ga), which leaves", "length_ang": 2.211, "bond_order": 0.32, "charge": -0.85, "hydrogen_bonds_accepted": 0}, {"atoms": "In6–O7", "group": "OH", "length_ang": 2.105, "bond_order": 0.5, "charge": -0.95, "hydrogen_bonds_accepted": 1, "angle_from_the_leaving_atom": 98}, {"atoms": "In6–O8", "group": "OH₂", "length_ang": 2.277, "bond_order": 0.28, "charge": -0.74, "hydrogen_bonds_accepted": 0, "angle_from_the_leaving_atom": 88}, {"atoms": "In6–O9", "group": "OH₂", "length_ang": 2.282, "bond_order": 0.28, "charge": -0.74, "hydrogen_bonds_accepted": 0, "angle_from_the_leaving_atom": 168}, {"atoms": "In6–O13", "group": "OH₂", "length_ang": 2.297, "bond_order": 0.27, "charge": -0.74, "hydrogen_bonds_accepted": 0, "angle_from_the_leaving_atom": 84}, {"atoms": "In6–O14", "group": "OH", "length_ang": 2.101, "bond_order": 0.49, "charge": -0.94, "hydrogen_bonds_accepted": 1, "angle_from_the_leaving_atom": 92}]}, {"point": "saddle 1", "what": "Between the two ends of its descents, In6–O11 forms.", "unstable_mode_per_cm": "66i", "that_mode_mostly_changes": ["In6–O11"], "free_energy_at_25_C_kJ_per_mol": {"ωB97M-V": -24.9, "PBE0-D3(BJ)": -23.1, "r²SCAN-D4": -36.0, "LC-ωPBE-D3(BJ)": -20.4, "ωB97M-V in C-PCM": -41.2}, "energy_without_thermal_terms_by_ωB97M-V_kJ_per_mol": -95.7, "centre": "In6", "centre's_charge": 1.6, "centre's_neighbours": [{"atoms": "In6–O5", "group": "OH(Ga), which leaves", "length_ang": 2.193, "bond_order": 0.35, "charge": -0.85, "hydrogen_bonds_accepted": 0}, {"atoms": "In6–O7", "group": "OH", "length_ang": 2.08, "bond_order": 0.53, "charge": -0.93, "hydrogen_bonds_accepted": 1, "angle_from_the_leaving_atom": 94}, {"atoms": "In6–O8", "group": "OH₂", "length_ang": 2.202, "bond_order": 0.34, "charge": -0.75, "hydrogen_bonds_accepted": 0, "angle_from_the_leaving_atom": 86}, {"atoms": "In6–O9", "group": "OH", "length_ang": 2.076, "bond_order": 0.55, "charge": -0.94, "hydrogen_bonds_accepted": 1, "angle_from_the_leaving_atom": 102}, {"atoms": "In6–O11", "group": "OH(O)", "length_ang": 3.167, "bond_order": 0.06, "charge": -0.42, "hydrogen_bonds_accepted": 1, "angle_from_the_leaving_atom": 85}, {"atoms": "In6–O14", "group": "OH₂", "length_ang": 2.268, "bond_order": 0.29, "charge": -0.75, "hydrogen_bonds_accepted": 0, "angle_from_the_leaving_atom": 164}]}, {"point": "intermediate 1", "what": "an intermediate with the bond whole, and a new group other than water on the metal", "molecules": "GaInH₁₂O₁₀ + 2 H₂O", "free_energy_at_25_C_kJ_per_mol": {"ωB97M-V": -38.9, "PBE0-D3(BJ)": -33.4, "r²SCAN-D4": -52.2, "LC-ωPBE-D3(BJ)": -31.9, "ωB97M-V in C-PCM": -57.9}, "energy_without_thermal_terms_by_ωB97M-V_kJ_per_mol": -106.9, "centre": "In6", "centre's_charge": 1.57, "centre's_neighbours": [{"atoms": "In6–O5", "group": "OH(Ga), which leaves", "length_ang": 2.2, "bond_order": 0.34, "charge": -0.86, "hydrogen_bonds_accepted": 0}, {"atoms": "In6–O7", "group": "OH", "length_ang": 2.107, "bond_order": 0.49, "charge": -0.94, "hydrogen_bonds_accepted": 1, "angle_from_the_leaving_atom": 97}, {"atoms": "In6–O8", "group": "OH₂", "length_ang": 2.238, "bond_order": 0.31, "charge": -0.75, "hydrogen_bonds_accepted": 0, "angle_from_the_leaving_atom": 86}, {"atoms": "In6–O9", "group": "OH", "length_ang": 2.095, "bond_order": 0.52, "charge": -0.95, "hydrogen_bonds_accepted": 1, "angle_from_the_leaving_atom": 99}, {"atoms": "In6–O11", "group": "OH(O)", "length_ang": 2.472, "bond_order": 0.2, "charge": -0.4, "hydrogen_bonds_accepted": 1, "angle_from_the_leaving_atom": 87}, {"atoms": "In6–O14", "group": "OH₂", "length_ang": 2.265, "bond_order": 0.29, "charge": -0.75, "hydrogen_bonds_accepted": 0, "angle_from_the_leaving_atom": 166}]}, {"point": "saddle 2", "what": "Between the two ends of its descents, H19 moves from O13 to O7 and H22 moves from O11 to O13.", "unstable_mode_per_cm": "1145i", "that_mode_mostly_changes": ["O7–H19", "O11–H22", "O13–H22", "O13–H19"], "free_energy_at_25_C_kJ_per_mol": {"ωB97M-V": -21.1, "PBE0-D3(BJ)": -23.4, "r²SCAN-D4": -50.6, "LC-ωPBE-D3(BJ)": -20.3, "ωB97M-V in C-PCM": -47.4}, "energy_without_thermal_terms_by_ωB97M-V_kJ_per_mol": -75.0, "centre": "In6", "centre's_charge": 1.58, "centre's_neighbours": [{"atoms": "In6–O5", "group": "OH(Ga), which leaves", "length_ang": 2.183, "bond_order": 0.35, "charge": -0.87, "hydrogen_bonds_accepted": 0}, {"atoms": "In6–O7", "group": "OH", "length_ang": 2.17, "bond_order": 0.41, "charge": -0.86, "hydrogen_bonds_accepted": 1, "angle_from_the_leaving_atom": 171}, {"atoms": "In6–O8", "group": "OH₂", "length_ang": 2.297, "bond_order": 0.26, "charge": -0.73, "hydrogen_bonds_accepted": 0, "angle_from_the_leaving_atom": 85}, {"atoms": "In6–O9", "group": "OH", "length_ang": 2.094, "bond_order": 0.52, "charge": -0.95, "hydrogen_bonds_accepted": 1, "angle_from_the_leaving_atom": 92}, {"atoms": "In6–O11", "group": "O(O)", "length_ang": 2.272, "bond_order": 0.31, "charge": -0.48, "hydrogen_bonds_accepted": 1, "angle_from_the_leaving_atom": 85}, {"atoms": "In6–O14", "group": "OH₂", "length_ang": 2.255, "bond_order": 0.29, "charge": -0.75, "hydrogen_bonds_accepted": 0, "angle_from_the_leaving_atom": 88}], "other_changing_bonds": [{"atoms": "O7–H19", "length_ang": 1.268, "bond_order": 0.37}, {"atoms": "O11–H22", "length_ang": 1.226, "bond_order": 0.4}, {"atoms": "O13–H19", "length_ang": 1.163, "bond_order": 0.47}, {"atoms": "O13–H22", "length_ang": 1.195, "bond_order": 0.44}]}, {"point": "intermediate 2", "what": "an intermediate with the bond whole, and a new group other than water on the metal", "molecules": "GaInH₁₂O₁₀ + 2 H₂O", "free_energy_at_25_C_kJ_per_mol": {"ωB97M-V": -42.9, "PBE0-D3(BJ)": -36.6, "r²SCAN-D4": -58.3, "LC-ωPBE-D3(BJ)": -35.8, "ωB97M-V in C-PCM": -67.1}, "energy_without_thermal_terms_by_ωB97M-V_kJ_per_mol": -113.5, "centre": "In6", "centre's_charge": 1.58, "centre's_neighbours": [{"atoms": "In6–O5", "group": "OH(Ga), which leaves", "length_ang": 2.204, "bond_order": 0.33, "charge": -0.86, "hydrogen_bonds_accepted": 0}, {"atoms": "In6–O7", "group": "OH₂", "length_ang": 2.283, "bond_order": 0.28, "charge": -0.73, "hydrogen_bonds_accepted": 0, "angle_from_the_leaving_atom": 177}, {"atoms": "In6–O8", "group": "OH₂", "length_ang": 2.254, "bond_order": 0.3, "charge": -0.76, "hydrogen_bonds_accepted": 0, "angle_from_the_leaving_atom": 90}, {"atoms": "In6–O9", "group": "OH", "length_ang": 2.085, "bond_order": 0.53, "charge": -0.95, "hydrogen_bonds_accepted": 1, "angle_from_the_leaving_atom": 92}, {"atoms": "In6–O11", "group": "O(O)", "length_ang": 2.154, "bond_order": 0.43, "charge": -0.56, "hydrogen_bonds_accepted": 1, "angle_from_the_leaving_atom": 90}, {"atoms": "In6–O14", "group": "OH₂", "length_ang": 2.297, "bond_order": 0.26, "charge": -0.73, "hydrogen_bonds_accepted": 0, "angle_from_the_leaving_atom": 89}]}, {"point": "saddle 3", "what": "Between the two ends of its descents, In6–O5 breaks.", "unstable_mode_per_cm": "70i", "that_mode_mostly_changes": ["O5–In6"], "free_energy_at_25_C_kJ_per_mol": {"ωB97M-V": -6.7, "PBE0-D3(BJ)": 3.9, "r²SCAN-D4": -21.9, "LC-ωPBE-D3(BJ)": 3.6, "ωB97M-V in C-PCM": -29.3}, "energy_without_thermal_terms_by_ωB97M-V_kJ_per_mol": -70.7, "centre": "In6", "centre's_charge": 1.55, "centre's_neighbours": [{"atoms": "In6–O5", "group": "OH(Ga), which leaves", "length_ang": 2.853, "bond_order": 0.1, "charge": -0.87, "hydrogen_bonds_accepted": 1}, {"atoms": "In6–O7", "group": "OH₂", "length_ang": 2.326, "bond_order": 0.25, "charge": -0.74, "hydrogen_bonds_accepted": 0, "angle_from_the_leaving_atom": 154}, {"atoms": "In6–O8", "group": "OH₂", "length_ang": 2.365, "bond_order": 0.23, "charge": -0.72, "hydrogen_bonds_accepted": 0, "angle_from_the_leaving_atom": 133}, {"atoms": "In6–O9", "group": "OH", "length_ang": 2.054, "bond_order": 0.6, "charge": -0.99, "hydrogen_bonds_accepted": 0, "angle_from_the_leaving_atom": 86}, {"atoms": "In6–O11", "group": "O(O)", "length_ang": 2.122, "bond_order": 0.47, "charge": -0.56, "hydrogen_bonds_accepted": 1, "angle_from_the_leaving_atom": 88}, {"atoms": "In6–O12", "group": "OH₂", "length_ang": 2.333, "bond_order": 0.25, "charge": -0.76, "hydrogen_bonds_accepted": 0, "angle_from_the_leaving_atom": 59}, {"atoms": "In6–O14", "group": "OH₂", "length_ang": 2.28, "bond_order": 0.28, "charge": -0.75, "hydrogen_bonds_accepted": 0, "angle_from_the_leaving_atom": 75}]}, {"point": "the products' complex", "molecules": "InH₁₀O₇⁺ + GaH₄O₄⁻ + H₂O", "free_energy_at_25_C_kJ_per_mol": {"ωB97M-V": -25.7, "PBE0-D3(BJ)": -20.4, "r²SCAN-D4": -41.3, "LC-ωPBE-D3(BJ)": -19.0, "ωB97M-V in C-PCM": -38.0}, "energy_without_thermal_terms_by_ωB97M-V_kJ_per_mol": -94.3, "centre": "In6", "centre's_charge": 1.56, "centre's_neighbours": [{"atoms": "In6–O5", "group": "OH(Ga), which leaves", "length_ang": 6.281, "bond_order": 0, "charge": -0.94, "hydrogen_bonds_accepted": 0}, {"atoms": "In6–O3", "group": "OH₂", "length_ang": 2.234, "bond_order": 0.32, "charge": -0.76, "hydrogen_bonds_accepted": 0}, {"atoms": "In6–O7", "group": "OH", "length_ang": 2.08, "bond_order": 0.56, "charge": -1.01, "hydrogen_bonds_accepted": 0}, {"atoms": "In6–O8", "group": "OH₂", "length_ang": 2.226, "bond_order": 0.3, "charge": -0.75, "hydrogen_bonds_accepted": 0}, {"atoms": "In6–O9", "group": "OH₂", "length_ang": 2.253, "bond_order": 0.3, "charge": -0.75, "hydrogen_bonds_accepted": 0}, {"atoms": "In6–O10", "group": "O(O)", "length_ang": 2.154, "bond_order": 0.46, "charge": -0.63, "hydrogen_bonds_accepted": 0}, {"atoms": "In6–O14", "group": "OH₂", "length_ang": 2.331, "bond_order": 0.24, "charge": -0.72, "hydrogen_bonds_accepted": 0}]}], "barrier": {"at_25_C_kJ_per_mol": {"ωB97M-V": 39.4, "PBE0-D3(BJ)": 44.0, "r²SCAN-D4": 37.2, "LC-ωPBE-D3(BJ)": 44.1, "ωB97M-V in C-PCM": 37.8}, "range_over_the_methods_kJ_per_mol": 6.9, "that_range_as_percent_of_ωB97M-V's_barrier": 18, "by_ωB97M-V_it_runs": "from the reactants' complex to saddle 3", "its_parts_by_ωB97M-V_kJ_per_mol": {"energy_in_a_vacuum": 48.5, "the_continuum": -1.1, "zero_point_energy": -6.4, "thermal_enthalpy": 1.6, "minus_T_times_entropy": -3.4}, "the_same_rise_by_the_structures'_B3LYP-D4_kJ_per_mol": 42.1}, "rates": [{"celsius": 25, "barrier_by_ωB97M-V_kJ_per_mol": 39.4, "log10_of_the_rate_per_second_with_1_mol_per_L_of_etchant": {"ωB97M-V": 5.9, "PBE0-D3(BJ)": 5.1, "r²SCAN-D4": 6.3, "LC-ωPBE-D3(BJ)": 5.1, "ωB97M-V in C-PCM": 6.2}}, {"celsius": 80, "barrier_by_ωB97M-V_kJ_per_mol": 38.8, "log10_of_the_rate_per_second_with_1_mol_per_L_of_etchant": {"ωB97M-V": 7.1, "PBE0-D3(BJ)": 6.4, "r²SCAN-D4": 7.4, "LC-ωPBE-D3(BJ)": 6.4, "ωB97M-V in C-PCM": 7.3}}], "net_reaction": {"about": "That bond's reaction with the neutral reagent, between separate molecules in the continuum with no explicit water, each at 1 mol/L but for water, which is pure. The form of [OH][Ga]([OH])(<-[OH2])[O][In]([OH])([OH])<-[OH2] that is used has OH(Ga) and OH(Ga)(In) in place of the named form's O(Ga)(In) and OH₂(Ga), since none was found that is clearly lower by ωB97M-V. Against eight measured equilibria, ωB97M-V's net reactions are 28 kJ/mol (109%) too favourable for the four in which HF replaces a borate's OH, and 6 (47%) off on average for the rest.", "smiles": "OO + [OH][Ga]([OH])(<-[OH2])[O][In]([OH])([OH])<-[OH2] >> O[O][In]([OH])([OH])<-[OH2] + [OH][Ga]([OH])([OH])<-[OH2]", "free_energy_at_25_C_kJ_per_mol": {"ωB97M-V": 46.4, "PBE0-D3(BJ)": 49.6, "r²SCAN-D4": 47.9, "LC-ωPBE-D3(BJ)": 50.0, "CCSD(T)": 44.5, "ωB97M-V in C-PCM": 55.3}, "energy_without_thermal_terms_by_ωB97M-V_kJ_per_mol": 67.2}, "other_saddles_or_held_points": {"about": "These are the structures' own B3LYP-D4 energies, with no thermal terms, above the reactants' complex. None is on the paths above.", "list": [{"between": ["the products' complex", "intermediate 1"], "is_a_saddle": true, "energy_kJ_per_mol": 52.7, "changing_bonds_ang": ["O–In 2.91"]}]}, "starts_in_the_search": 10856, "series": ["In(OH)₂(H₂O) bound to a metal through O, in which what changes is the group that leaves", "In(OH)₂(H₂O)–OGa(OH)₂(H₂O) with each etchant"], "structures_ang": {"the separate cluster": ["O -1.987 -0.583 0.917", "Ga -0.627 -1.515 0.079", "O 0.881 -1.516 1.182", "O -0.945 -3.170 -0.645", "O -0.030 -0.272 -1.271", "In 0.489 1.699 -0.593", "O 1.682 2.751 -1.837", "O -1.184 2.180 0.454", "O 1.909 0.827 0.859", "H -1.589 1.315 0.685", "H 0.701 -1.820 2.084", "H -1.794 -3.199 -1.111", "H 0.607 -0.650 -1.900", "H 1.179 3.491 -2.214", "H -2.852 -0.763 0.518", "H 1.988 1.332 1.686", "H 1.570 -0.108 1.108"], "the reactants' complex": ["O -0.063 -2.330 1.151", "Ga 0.829 -2.514 -0.488", "O 2.321 -3.590 -0.445", "O -0.276 -2.999 -1.903", "O 1.191 -0.683 -0.804", "In 0.095 1.038 0.046", "O 1.758 2.282 0.391", "O -1.703 -0.332 0.314", "O -1.241 2.487 1.195", "O -1.668 -0.342 -3.190", "O -2.197 -1.242 -2.190", "O 0.731 4.059 2.043", "O 0.605 0.069 2.065", "O -0.601 1.605 -1.855", "H -1.365 -1.170 0.720", "H 2.839 -3.440 0.360", "H 1.254 3.441 1.443", "H -0.536 -3.932 -1.888", "H 1.545 0.186 2.279", "H -0.209 -3.160 1.627", "H -1.774 2.059 1.885", "H -1.484 -1.957 -2.124", "H -1.263 0.416 -2.638", "H -1.993 -0.600 -0.599", "H 1.508 -0.500 -1.701", "H 1.058 3.891 2.940", "H 0.467 -0.912 1.932", "H 2.042 2.686 -0.443", "H -1.226 2.342 -1.780", "H -0.642 3.142 1.657"], "saddle 1": ["O -0.282 -2.887 0.678", "Ga 1.498 -2.480 0.299", "O 2.654 -3.667 1.092", "O 1.676 -2.211 -1.534", "O 1.665 -0.718 1.005", "In 0.321 0.963 0.582", "O 1.588 1.821 -0.828", "O -1.310 -0.506 0.758", "O 0.251 1.937 2.414", "O 0.807 0.593 -2.990", "O -0.002 -0.362 -2.276", "O -2.119 3.143 2.146", "O -2.545 0.239 -1.565", "O -1.297 2.296 -0.283", "H -0.386 -3.372 1.511", "H 3.552 -3.586 0.735", "H -1.241 2.747 2.412", "H 1.638 -3.036 -2.041", "H -1.730 -0.031 -2.048", "H -0.988 -1.469 0.751", "H 0.370 1.302 3.137", "H 0.641 -1.108 -2.042", "H 1.170 1.145 -2.222", "H -1.942 -0.408 0.006", "H 2.584 -0.413 1.059", "H -2.041 4.093 2.318", "H -3.302 0.022 -2.129", "H 2.494 1.519 -0.659", "H -1.777 2.689 0.495", "H -1.944 1.746 -0.783"], "intermediate 1": ["O -0.258 -2.958 0.799", "Ga 1.479 -2.535 0.283", "O 2.733 -3.689 0.959", "O 1.464 -2.254 -1.565", "O 1.679 -0.751 0.922", "In 0.319 0.904 0.421", "O 1.709 2.030 -0.691", "O -1.330 -0.561 0.795", "O 0.222 1.837 2.295", "O 0.876 0.723 -2.747", "O 0.121 -0.098 -1.830", "O -2.036 3.196 1.993", "O -2.617 0.105 -1.571", "O -1.322 2.224 -0.411", "H -0.300 -3.398 1.661", "H 3.594 -3.570 0.529", "H -1.182 2.737 2.253", "H 1.165 -3.026 -2.069", "H -1.771 -0.093 -2.027", "H -1.001 -1.516 0.828", "H 0.208 1.169 2.997", "H 0.640 -0.985 -1.808", "H 1.348 1.329 -2.080", "H -1.981 -0.512 0.061", "H 2.600 -0.447 0.959", "H -1.879 4.142 2.134", "H -3.331 -0.117 -2.186", "H 2.609 1.787 -0.427", "H -1.755 2.668 0.368", "H -2.003 1.660 -0.845"], "saddle 2": ["O -1.045 -2.480 -0.911", "Ga 0.018 -2.463 0.632", "O 1.047 -3.975 0.861", "O -0.981 -2.108 2.163", "O 1.064 -0.899 0.499", "In 0.370 0.973 -0.384", "O -0.643 2.705 -1.211", "O 0.706 1.872 1.702", "O 2.298 1.435 -1.057", "O -1.529 0.441 2.041", "O -1.620 0.478 0.595", "O 3.547 -0.869 -0.677", "O -2.761 2.483 -0.076", "O -0.446 -0.247 -2.097", "H -0.928 -3.292 -1.427", "H 1.508 -4.217 0.044", "H 3.204 0.048 -0.896", "H -1.771 -2.664 2.233", "H -1.795 2.716 -0.681", "H 0.574 2.834 1.728", "H 2.263 1.820 -1.945", "H -2.318 1.450 0.329", "H -1.351 -0.546 2.187", "H -0.070 1.476 2.175", "H 1.985 -1.062 0.180", "H 4.294 -0.728 -0.077", "H -3.480 2.296 -0.699", "H -0.175 3.526 -0.993", "H -0.732 -1.152 -1.731", "H -1.233 0.150 -2.504"], "intermediate 2": ["O -1.061 -2.562 0.032", "Ga 0.385 -2.389 1.203", "O 1.433 -3.896 1.367", "O -0.118 -1.735 2.868", "O 1.382 -0.906 0.558", "In 0.390 0.869 -0.290", "O -0.632 2.760 -1.061", "O -0.918 -0.456 -1.560", "O 1.887 1.092 -1.724", "O -0.647 0.826 2.530", "O -1.176 0.709 1.180", "O 0.883 -0.528 -3.601", "O -2.674 2.808 0.640", "O 1.332 2.146 1.371", "H -1.098 -3.441 -0.373", "H 1.512 -4.367 0.524", "H 1.377 0.089 -2.986", "H -0.860 -2.224 3.254", "H -0.869 2.709 -2.001", "H -0.387 -0.654 -2.374", "H 1.940 2.015 -2.014", "H -2.217 1.972 0.953", "H -0.446 -0.136 2.749", "H -1.023 -1.321 -1.056", "H 2.158 -1.164 0.037", "H 1.433 -1.323 -3.664", "H -3.539 2.523 0.308", "H -1.485 2.897 -0.556", "H 0.785 1.784 2.117", "H 2.251 1.903 1.567"], "saddle 3": ["O -0.771 -2.872 -0.542", "Ga 0.298 -2.713 0.988", "O 0.940 -4.408 1.367", "O -0.585 -1.880 2.406", "O 1.624 -1.475 0.544", "In 0.582 0.897 -0.651", "O -0.687 2.058 -2.218", "O 0.631 3.176 -0.020", "O 2.332 0.938 -1.725", "O -1.030 0.651 1.884", "O -1.204 0.571 0.447", "O 1.636 0.943 1.429", "O -2.810 2.397 -0.607", "O -0.147 -0.810 -1.976", "H -1.716 -2.937 -0.339", "H 1.499 -4.406 2.158", "H 1.842 -0.030 1.365", "H -1.355 -2.385 2.708", "H -1.562 2.264 -1.787", "H 1.401 3.393 0.530", "H 2.931 1.593 -1.335", "H -2.328 1.694 -0.085", "H -0.923 -0.322 2.130", "H 0.669 3.786 -0.775", "H 2.334 -1.842 -0.002", "H 0.824 0.982 1.983", "H -3.650 1.993 -0.875", "H -0.895 1.487 -2.974", "H 0.547 -1.108 -2.586", "H -0.425 -1.632 -1.444"], "the products' complex": ["O -1.872 -0.625 0.943", "Ga -0.692 -1.613 2.031", "O 0.925 1.386 0.811", "O 0.611 -0.433 2.655", "O -1.574 -2.607 3.310", "In 1.245 0.638 -1.270", "O 3.190 1.336 -1.505", "O 1.941 -1.343 -0.533", "O -0.735 -0.423 -1.434", "O 0.181 2.336 -2.060", "O -1.267 2.141 -2.057", "O 0.347 -2.719 0.941", "O -1.704 2.046 0.662", "O 1.526 -0.323 -3.375", "H -2.751 -1.030 0.891", "H 0.032 1.812 0.831", "H 1.299 -1.892 0.047", "H 0.347 0.014 3.473", "H 3.345 2.054 -0.873", "H 2.772 -1.277 -0.036", "H -1.254 0.303 -1.851", "H -1.177 -0.556 -0.539", "H -2.237 2.566 1.282", "H -1.509 2.272 -1.108", "H -0.183 -3.321 0.398", "H -2.267 -2.091 3.749", "H -1.897 1.088 0.849", "H 0.715 -0.742 -3.709", "H 0.870 0.673 1.528", "H 1.774 0.329 -4.051"]}, "run_times": ["search by a learned potential (OrbMol-v2) plus a model of solvation (30 atoms): 613 s on 32 vCPUs (AMD EPYC).", "convergence of saddles, with the descents to their ends, by B3LYP-D4 in C-PCM water, in PySCF, 7 runs (30 atoms): 603 to 1,375 s each on 16 vCPUs (AMD EPYC, Intel Xeon).", "relaxation of the lowest candidates by B3LYP-D4 in C-PCM water, in PySCF, 6 runs (30 atoms): 568 to 739 s each on 16 vCPUs (AMD EPYC, Intel Xeon).", "search by a learned potential (OrbMol-v2) plus a model of solvation, 8 runs (11 to 30 atoms): 79 to 1,671 s each on 16 vCPUs (AMD EPYC).", "vibrations by B3LYP-D4 in C-PCM water, in PySCF, 10 runs (30 atoms): 743 to 1,421 s each on 32 vCPUs (AMD EPYC).", "def2-TZVPD single points in PySCF, in four functionals in SMD water, and in ωB97M-V also in C-PCM and a vacuum, 12 runs (30 atoms): 796 to 1,179 s each on 8 vCPUs (AMD EPYC, Intel Xeon).", "relaxation of the lowest candidates by B3LYP-D4 in C-PCM water, in PySCF, 6 runs (17 atoms): 57 to 318 s each on 8 vCPUs (AMD EPYC, Intel Xeon).", "vibrations by B3LYP-D4 in C-PCM water, in PySCF, 3 runs (17 atoms): 321 to 349 s each on 16 vCPUs (AMD EPYC, Intel Xeon).", "def2-TZVPD single points in PySCF, in four functionals in SMD water, and in ωB97M-V also in C-PCM and a vacuum, 7 runs (4 to 17 atoms): 22 to 508 s each on 4 vCPUs (AMD EPYC, Intel Xeon).", "relaxation of the lowest candidates by B3LYP-D4 in C-PCM water, in PySCF, 4 runs (4 to 13 atoms): 19 to 134 s each on 4 vCPUs (AMD EPYC, Intel Xeon).", "vibrations by B3LYP-D4 in C-PCM water, in PySCF, 4 runs (4 to 13 atoms): 13 to 184 s each on 4 vCPUs (AMD EPYC, Intel Xeon).", "search by a learned potential (OrbMol-v2) plus a model of solvation, 2 runs (4 to 10 atoms): 60 to 220 s each on 4 vCPUs (AMD EPYC)."]}